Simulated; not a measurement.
{"formula": "Sn2P2S6", "space_group": "R-3", "property": "band gap", "method": {"name": "HSE06, without phonons or spin–orbit coupling, but for the values that name the coupling", "program": "dft", "known_error": "In our tests on 150 semiconductors to which it gave 1 to 4 eV, HSE06 missed the measured gap by 0.3 eV on average, and was up to about 1 eV too narrow in ionic ones."}, "notes": ["HSE06's band edges were sought on its k-mesh, at points where the ground state's bands lie at or near their edges, and where its own levels pointed to a narrower gap. So a place that symmetry doesn't fix is usually taken from those bands, and is only rough.", "The change that spin–orbit coupling makes to the gap is from HSE06 made self-consistent with it.", "Coordinates of k are in the reciprocal axes of the conventional cell."], "caution": "The crystal's structure or ground state is in some doubt; see the notes after the results.", "values": {"band_gap_eV": 2.09, "gap_type": "indirect", "valence_top_at": "near k = (0.1, 0.19, 1.33)", "conduction_bottom_at": "near k = (0.63, −0.3, 0.27)", "least_direct_gap_eV": 2.38, "least_direct_gap_at": "zone-boundary point k = (0, 0, 1.5)", "band_gap_with_spin_orbit_eV": 2.07, "least_direct_gap_with_spin_orbit_eV": 2.35}, "structure": {"cell": {"a": 6.586, "c": 19.21}, "sites": [["Sn", "6c", 0, 0, 0.1885], ["P", "6c", 0, 0, 0.4425], ["S", "18f", 0.0746, 0.3271, 0.5866]], "relaxed_in": "r²SCAN+rVV10", "starting_structure": "a calculated one from the Materials Project"}, "ground_state": {"method": "r²SCAN+rVV10", "program": "dft", "energy_above_hull_meV_per_atom": 65, "band_gap_eV": 1.66, "band_gap_with_spin_orbit_eV": 1.64, "magnetic_order": "none"}, "notes_on_the_results": {"notes": ["The remaining notes are on the crystal's structure and ground state.", "The crystal lies 65 meV per atom above another structure of this formula, a measured one (COD 7222638) in space group Pc."]}, "run_times": {"this_property": ["HSE06 single point with band energies, 2 runs (10 atoms): 6 s (16 k-points, bands at 3 k-points) and 18 s (50 k-points, bands at 5 k-points) on 16 vCPUs (AMD EPYC).", "HSE06+SOC single point with band energies (10 atoms, 16 k-points, bands at 3 k-points): 45 s on 16 vCPUs (AMD EPYC).", "Together these used 18 vCPU-minutes."]}}